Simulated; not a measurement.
{"formula": "MgVPd6", "space_group": "P4/mmm", "property": "magnetic ordering temperature, exchange couplings and magnons", "method": {"name": "r²SCAN linear response, with a classical Monte Carlo", "program": "The DFT code and UppASD 6.0.2"}, "notes": ["The spins are turned slightly, with all the electrons free to relax, and the energy is mapped on E = −Σ J e·e over pairs of unit vectors, so a positive J favours parallel spins.", "The Curie–Weiss temperature is much rougher than an ordering temperature, and can have the wrong sign where couplings compete.", "A coupling's neighbours are the number of such pairs that an atom of its first site has, on average.", "The remaining notes are on the crystal's structure and ground state.", "r²SCAN can give a metal moments that are too large, or that the real one lacks, and can choose the wrong order."], "caution": "Some of these results are doubtful; see the notes after them.", "structure": {"cell": {"a": 3.896, "c": 7.802}, "sites": [["Mg", "1a", 0, 0, 0], ["V", "1b", 0, 0, 0.5], ["Pd", "1c", 0.5, 0.5, 0], ["Pd", "1d", 0.5, 0.5, 0.5], ["Pd", "4i", 0, 0.5, 0.259]], "relaxed_in": "r²SCAN", "starting_structure": "a calculated one from the Alexandria database"}, "values": {"neel_temperature_K": 300, "mean_field_temperature_K": 450, "curie_weiss_temperature_K": -238, "model_keeps_the_order": true, "magnon_bandwidth_meV": 360, "fastest_magnon_speed_km_per_s": 120, "mean_spins_with_what_they_induce_μB": {"V": 0.89}, "chief_couplings": [{"pair": "V–V", "distance_Å": 3.9, "neighbours": 4, "spins": "opposed", "J_meV": -18.0}, {"pair": "V–V", "distance_Å": 5.51, "neighbours": 4, "spins": "parallel", "J_meV": 9.5}, {"pair": "V–V", "distance_Å": 7.8, "neighbours": 4, "spins": "parallel", "J_meV": -2.6}, {"pair": "V–V", "distance_Å": 7.8, "neighbours": 2, "spins": "parallel", "J_meV": -0.7}, {"pair": "V–V", "distance_Å": 8.72, "neighbours": 8, "spins": "opposed", "J_meV": -1.5}, {"pair": "V–V", "distance_Å": 8.72, "neighbours": 8, "spins": "opposed", "J_meV": -1.0}, {"pair": "V–V", "distance_Å": 9.55, "neighbours": 8, "spins": "parallel", "J_meV": -0.9}, {"pair": "V–V", "distance_Å": 11.03, "neighbours": 4, "spins": "parallel", "J_meV": 2.1}, {"pair": "V–V", "distance_Å": 11.03, "neighbours": 8, "spins": "parallel", "J_meV": 0.5}]}, "ground_state": {"method": "r²SCAN", "program": "dft", "energy_above_hull_meV_per_atom": 0, "magnetic_order": "antiferromagnetic"}, "notes_on_the_results": {"notes": ["In this calculation it is a metal.", "All of one atom's couplings add up to: V +116 meV. In such a sum each counts as positive where it favours this order. The model fades them out between 12 and 24 Å, and each sum is of the faded ones, though the chief couplings are given whole. In the model, parallel spins lie 89 meV per spin above this order, with the structure held.", "In the model this order is stable against every small turn, so no spiral, canting or other order lies lower.", "In one direction its order has next to no stiffness, since its layers or chains are hardly coupled or since couplings cancel, and a lone layer or chain of such spins never quite orders. So the Monte Carlo's figure is only an estimate: the temperature at which the order spreads across the finite sample that was simulated, or across one of its layers. Whether and where the real crystal orders would depend on its anisotropy and on quantum fluctuations, which are left out.", "The magnons are from linear spin-wave theory without anisotropy. The long waves' speed in the slowest direction couldn't be settled. The higher magnons would be broadened by the electrons' spin flips. The model holds these small moments at a fixed size, so its magnons may be far off.", "The response is on a k-mesh of 567 points, with a smearing of 0.1 eV.", "Moments this small change their size as they turn, which the model leaves out, so the temperatures may be wrong by a factor of two or more.", "A metal's distant couplings converge slowly. In our test on 142 metals of up to 16 atoms, by the force theorem, a k-mesh 1.5 times as fine, with the couplings faded out by 36 Å, changed the mean-field temperature by a median 1%. It changed those stiffnesses and magnon speeds that we would give as values by a median 3%, and one in ten by over 14%, and it reversed the order's stability against small turns in 9 of the metals."]}, "run_times": {"this_property": ["r²SCAN single point (16 atoms, 64 k-points, spin-polarised, light settings): 20 s on 4 vCPUs (AMD EPYC).", "r²SCAN single point with exchange couplings (16 atoms, 567 k-points, spin-polarised): 5.5 min on 16 vCPUs (Intel Xeon).", "UppASD, classical Heisenberg Monte Carlo temperature scan with the model's ground state and spin waves (2 spins and 470 couplings per cell, supercells of some thousands of spins): 6.7 min on 2 vCPUs (Intel Xeon).", "Together these used 1.7 vCPU-hours."]}}